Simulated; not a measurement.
{"formula": "AgInTiTe3", "space_group": "P2_1/m", "property": "orbital make-up of the electronic states", "method": {"name": "r²SCAN+rVV10, with Löwdin's projections of the states", "program": "our DFT code", "known_error": "In our tests on 61 crystals, our DFT code and VASP agreed within 0.05 eV on a centre and 1 point on a share nine times in ten, but another choice of orbitals often changes a share by 10 to 60% of itself, and typically moves a centre by 0.1 eV, or by 0.3 for an early metal's d and 0.7 for a metal's p."}, "notes": ["Our DFT code projects the states on free atoms' orbitals, made orthogonal by Löwdin's method, and our own script averages over energy, so counts and shares are approximate.", "A shell's centre is the mean energy of the middle 80% of its filled states, over all its element's atoms, and its marks are the means around their 10% and 90% points. Its count includes its share of the bonds, so a formally empty shell has one too.", "Energies are from the Fermi level, and states are counted down to −12 eV, or −17 for In 5s, In 5p, Ti 3d, Te 5s and Te 5p. A shell may have gaps between its marks, so its centre is a mean and needn't be a level. Weight in a distant band can pull a mark far out, and the centre too.", "Densities of states are of both spins, and are converged to about 5%, except beside narrow peaks and in dips. Those at the Fermi level are averaged over about 0.1 eV, so beside a steep edge they take in its tail.", "The rest of the states lies in shells that aren't named, such as most elements' outer s, or in no orbital, as between the atoms. Most metals' empty p shells aren't projected on, so their neighbours' counts and shares take in part of that weight.", "These states are calculated without spin–orbit coupling, which would split In 5p and Te 5p.", "The remaining notes are on the crystal's structure and ground state.", "r²SCAN+rVV10 puts Cu's and Ag's filled d levels too high, so such a compound's gap is typically 0.6 to 1.1 eV too narrow, and can close."], "structure": {"cell": {"a": 8.389, "b": 4.023, "c": 10.199, "beta": 108.9}, "sites": [["Ag", "2e", 0.0719, 0.25, 0.1007], ["In", "2e", 0.2557, 0.25, 0.776], ["Ti", "2e", 0.7022, 0.25, 0.6718], ["Te", "2e", 0.0851, 0.25, 0.3705], ["Te", "2e", 0.55, 0.25, 0.3764], ["Te", "2e", 0.7138, 0.25, 0.9428]], "relaxed_in": "r²SCAN+rVV10", "starting_structure": "a calculated one from the Alexandria database"}, "values": {"filled_shells": {"Ag 4d": {"electrons_per_atom": 9.8, "centre_eV": -5.23, "lower_mark_eV": -6.1, "upper_mark_eV": -3.6}, "In 5s": {"electrons_per_atom": 1.8, "centre_eV": -4.05, "lower_mark_eV": -6.6, "upper_mark_eV": -1.2}, "In 5p": {"electrons_per_atom": 1.2, "centre_eV": null, "lower_mark_eV": null, "upper_mark_eV": -1.8}, "Ti 3d": {"electrons_per_atom": 2.8, "centre_eV": -2.48, "lower_mark_eV": -5.9, "upper_mark_eV": -0.8}, "Te 5s": {"electrons_per_atom": 1.8, "centre_eV": -11.71, "lower_mark_eV": -12.4, "upper_mark_eV": -8.4}, "Te 5p": {"electrons_per_atom": 4.4, "centre_eV": -3.21, "lower_mark_eV": -5.7, "upper_mark_eV": -1.3}}, "states_at_the_fermi_level_per_eV_per_atom": 0.098, "mean_states_per_eV_per_atom_in_ranges_from_the_fermi_level": {"−1.5 to 0 eV": 0.34, "−0.3 to 0 eV": 0.069, "0 to 0.3 eV": 0.75, "0 to 1.5 eV": 0.82}, "shares_at_the_fermi_level_percent": {"Ti 3d": 74, "Te 5p": 14, "In 5s": 3, "In 5p": 3, "Te 5s": 1, "Ag 4d": 1, "the rest": 5}, "states_at_the_fermi_level_per_eV_per_atom_of_its_element": {"Ag 4d": 0.005, "In 5s": 0.017, "In 5p": 0.016, "Ti 3d": 0.43, "Te 5s": 0.002, "Te 5p": 0.027}}, "ground_state": {"method": "r²SCAN+rVV10", "program": "our DFT code", "energy_above_hull_meV_per_atom": 88, "magnetic_order": "none"}, "notes_on_the_results": {"notes": ["Part of In 5p lies far down, among the s bands, which pull its lower mark down to −12.0 eV, and can pull its centre too, which comes out at −5.12 eV, so neither is given as a value.", "Within 1.5 eV of the Fermi level the density of states, per eV and atom and averaged over about 0.1 eV, is highest (1.33) at +0.70 eV. It stays above half of that from +0.12 to +0.97 eV. Within 1.5 eV of the Fermi level it is lowest (0.062) at −0.10 eV."]}, "run_times": {"this_property": ["Our DFT code, r²SCAN+rVV10 single point with density of states (12 atoms, 180 k-points, 1,008-point k-mesh for the density of states): 47 s on 16 vCPUs (AMD EPYC)."]}}